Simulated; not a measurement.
{"material": "amorphous C₄₅Si₂₆H₂₂N₇ at 2.226 g/cm³", "family": "covalent amorphous films", "design": {"base": "C", "second": "Si", "second_percent": 26, "third": "N", "third_percent": 7, "fourth": "H", "fourth_percent": 22, "packing": 86}, "nominal_atomic_percent": {"C": 45.0, "H": 22.0, "N": 7.0, "Si": 26.0}, "method": "One cell of this glass, which learned potentials quenched from the melt and DFT then relaxed. One cell's values scatter about the glass's. Springs hindered gas molecules from forming while it was hot, and where there is Si they also hinder any O from bonding to C or H. The density is an input. So fast a quench leaves far more dangling bonds than a real film has, and the composition may really crystallise or unmix. VASP then calculated the cells in r²SCAN+rVV10 at one k-point, without spin. A cell counts as relaxed if no force is over 0.15 eV/Å. A learned potential proposes how the ions follow a strain or a field, and directions in which it slides are pinned. That can leave one cell's modulus a fifth too high. The moduli are Voigt's averages, an upper bound. Neighbours are counted within 0.4 Å of the sum of their covalent radii but not across four-membered rings, and their means are over the atoms other than hydrogen. The mean bond length averages each kind of bond's median, and leaves out bonds to hydrogen. The formation energy is from the elements' crystals and molecules, whose runs had their own cutoff and k-meshes, with no correction. The electrons' responses are plain r²SCAN's. The spectrum is of independent electrons on a finer mesh, with the empty bands raised by HSE06's shift. The index is at 633 nm, from ε∞ in a finite field, with that spectrum's dispersion. A defect's absorption can pull a cell's index below √ε∞.", "check_against_measurements": {"summary": "Against measurements on deposited films, at their measured densities, this method's mean error, and its root-mean-square error in a change, were: Young's modulus 15% high and 31% (9 cases, and 4 with no value); index 31% high and 76% (10 cases, and 7 with no value); dielectric constant κ 4% low and 23% (13 cases, and 1 with no value). Over amorphous materials of all sorts, they were 1% high and 2% for 50 bond lengths, and 1% high and 13% for 53 coordination numbers. The index did no better than predicting no change. No formation energy or thermal conductivity was compared.", "properties": {"Young's modulus": {"bar": "missed, with an error in a change of 31%, against a bar of 22% and 143% for predicting no change", "least_change_taken_as_resolved": "37%"}, "dielectric constant κ": {"bar": "missed, with an error in a change of 23%, against a bar of 15% and 40% for predicting no change", "least_change_taken_as_resolved": "27%"}, "mean bond length": {"bar": "missed, with an error in a change of 2.7% among films, against a bar of 2% and 22% for predicting no change", "least_change_taken_as_resolved": "4%"}, "mean coordination number": {"bar": "missed, with an error in a change of 13% (15% among films), against a bar of 10% and 69% for predicting no change", "least_change_taken_as_resolved": "17%"}}, "failed": {"refractive index": "an error in a change of 76%, against a bar of 3.5% and 18% for predicting no change"}}, "atoms_in_the_cell": {"C": 53, "H": 26, "N": 8, "Si": 31}, "density_g_per_cm3": 2.226, "youngs_modulus_gpa": 163.204, "mean_coordination": 3.696, "mean_bond_length_angstrom": 1.792, "formation_energy_ev_per_atom": 0.079, "pressure_gpa": -1.392, "bulk_modulus_gpa": 104.493, "shear_modulus_gpa": 65.825, "failures": [], "structure_from_the_learned_potential": {"cubic_cell_side_angstrom": 10.707, "positions_angstrom": {"C": [[6.587, 5.232, 10.019], [2.36, 4.052, 1.528], [3.397, 10.224, 9.581], [9.017, 6.798, 10.448], [4.029, 5.504, 3.54], [4.834, 3.875, 1.218], [9.959, 3.221, 10.656], [3.681, 8.835, 9.527], [8.496, 0.791, 7.075], [0.279, 6.623, 8.211], [3.504, 3.243, 1.378], [5.215, 0.298, 2.367], [0.744, 5.878, 9.387], [0.804, 3.087, 6.049], [1.363, 9.202, 6.031], [8.159, 10.687, 9.679], [8.946, 8.56, 7.346], [2.243, 9.475, 4.778], [6.571, 9.606, 5.516], [7.257, 1.284, 3.977], [9.68, 10.138, 4.309], [4.672, 3.766, 6.708], [8.334, 5.477, 7.688], [9.549, 4.238, 2.162], [7.645, 6.888, 5.214], [1.024, 2.099, 0.756], [9.709, 1.581, 6.753], [1.146, 3.46, 1.212], [2.172, 5.872, 9.632], [3.417, 1.844, 1.085], [9.069, 7.533, 2.855], [6.409, 8.367, 0.025], [6.655, 9.229, 3.952], [5.036, 4.706, 7.708], [3.752, 9.129, 4.912], [6.481, 6.561, 2.117], [10.236, 2.815, 6.916], [10.352, 1.924, 0.196], [2.201, 1.324, 0.565], [3.386, 3.278, 6.346], [2.797, 5.118, 8.565], [4.296, 0.332, 8.867], [2.179, 0.066, 10.378], [9.645, 3.259, 3.364], [1.831, 4.662, 7.651], [4.15, 4.947, 8.765], [5.44, 10.403, 8.172], [10.56, 4.174, 0.951], [4.013, 6.595, 0.739], [2.059, 3.707, 6.67], [5.908, 1.383, 3.204], [4.69, 1.1, 1.16], [0.487, 5.106, 8.111]], "H": [[2.13, 10.522, 4.48], [9.992, 2.272, 3.044], [1.259, 4.692, 3.86], [1.102, 2.134, 5.598], [1.375, 0.253, 9.658], [4.898, 0.549, 0.246], [3.845, 8.053, 5.107], [4.409, 0.746, 5.886], [2.336, 5.243, 10.522], [10.384, 9.782, 3.544], [1.852, 8.901, 3.931], [10.626, 10.363, 8.432], [4.199, 6.365, 4.184], [10.397, 0.944, 6.198], [10.039, 0.428, 4.572], [5.152, 1.958, 3.763], [4.155, 1.41, 8.839], [1.766, 8.313, 6.52], [1.806, 9.937, 0.271], [3.413, 2.418, 5.682], [8.557, 4.161, 1.721], [1.511, 10.005, 6.759], [9.561, 5.258, 2.554], [3.642, 4.702, 4.167], [6.037, 10.506, 1.846], [0.992, 7.257, 7.703]], "N": [[7.508, 3.743, 5.62], [9.081, 3.619, 9.651], [8.21, 10.686, 1.624], [9.834, 5.409, 5.124], [6.768, 3.808, 2.911], [6.734, 2.611, 8.428], [6.261, 7.497, 7.883], [7.393, 2.396, 0.481]], "Si": [[4.882, 10.083, 6.186], [10.555, 5.919, 0.247], [7.346, 7.487, 3.488], [10.181, 8.864, 5.716], [8.247, 5.298, 5.866], [8.63, 1.144, 0.384], [5.238, 7.789, 1.446], [4.825, 5.135, 10.526], [6.348, 2.852, 6.647], [7.349, 3.488, 9.84], [7.167, 0.717, 5.751], [5.506, 8.664, 9.031], [7.28, 6.608, 0.35], [6.557, 5.766, 8.232], [9.218, 7.021, 8.436], [7.927, 9.474, 0.361], [9.531, 7.029, 4.521], [6.081, 2.548, 1.659], [7.827, 3.075, 4.005], [2.852, 5.828, 2.074], [9.613, 8.01, 1.219], [7.068, 0.876, 8.424], [9.626, 4.146, 8.074], [1.222, 7.559, 1.39], [5.606, 4.993, 2.594], [2.813, 7.496, 10.386], [9.181, 10.165, 8.203], [0.105, 4.113, 4.574], [7.276, 8.153, 6.526], [8.047, 10.438, 3.351], [4.889, 9.377, 3.261]]}}, "structure_relaxed_by_dft": {"cubic_cell_side_angstrom": 10.707, "positions_angstrom": {"C": [[6.618, 5.244, 10.015], [2.451, 3.971, 1.57], [3.353, 10.071, 9.909], [9.061, 6.792, 10.463], [4.041, 5.465, 3.592], [4.922, 3.838, 1.223], [10.016, 3.212, 10.685], [3.653, 8.772, 9.596], [8.382, 0.795, 7.057], [0.318, 6.638, 8.205], [3.586, 3.155, 1.319], [5.249, 0.256, 1.929], [0.763, 5.863, 9.376], [0.786, 3.05, 6.069], [1.348, 9.208, 5.902], [8.263, 10.707, 9.701], [8.932, 8.573, 7.32], [2.116, 9.6, 4.601], [6.444, 9.589, 5.494], [7.13, 1.287, 3.905], [9.598, 10.15, 4.325], [4.642, 3.757, 6.742], [8.35, 5.494, 7.697], [9.63, 4.251, 2.204], [7.614, 6.891, 5.215], [1.043, 2.062, 0.846], [9.619, 1.589, 6.73], [1.209, 3.419, 1.264], [2.185, 5.791, 9.644], [3.443, 1.809, 0.88], [9.055, 7.525, 2.858], [6.461, 8.329, 0.056], [6.569, 9.242, 3.896], [5.035, 4.743, 7.708], [3.618, 9.218, 4.633], [6.483, 6.543, 2.12], [10.198, 2.798, 6.932], [10.384, 1.913, 0.25], [2.179, 1.254, 0.612], [3.383, 3.238, 6.377], [2.813, 5.074, 8.567], [4.422, 0.372, 9.668], [2.086, 10.623, 10.583], [9.653, 3.214, 3.38], [1.835, 4.651, 7.637], [4.168, 4.874, 8.798], [5.523, 10.519, 8.66], [10.628, 4.155, 0.987], [4.038, 6.538, 0.737], [2.037, 3.668, 6.678], [5.825, 1.4, 2.866], [4.666, 0.974, 0.579], [0.497, 5.112, 8.087]], "H": [[2.004, 10.677, 4.416], [9.996, 2.227, 3.039], [1.26, 4.688, 3.887], [1.07, 2.092, 5.604], [1.327, 0.048, 9.795], [5.475, 1.641, 0.29], [3.675, 8.121, 4.729], [4.325, 0.722, 5.907], [2.342, 5.142, 10.519], [10.265, 9.771, 3.534], [1.662, 9.1, 3.733], [10.645, 10.426, 8.319], [4.188, 6.311, 4.27], [10.261, 0.946, 6.126], [9.982, 0.445, 4.549], [4.983, 1.819, 3.44], [4.014, 1.308, 9.261], [1.779, 8.265, 6.262], [1.657, 9.859, 0.536], [3.435, 2.345, 5.757], [8.628, 4.312, 1.776], [1.556, 9.945, 6.69], [9.759, 5.254, 2.627], [3.641, 4.63, 4.175], [6.124, 10.457, 1.52], [1.045, 7.262, 7.694]], "N": [[7.493, 3.717, 5.671], [9.142, 3.639, 9.678], [8.247, 10.697, 1.635], [9.798, 5.389, 5.112], [6.845, 3.891, 2.996], [6.749, 2.645, 8.474], [6.246, 7.537, 7.912], [7.467, 2.437, 0.493]], "Si": [[4.683, 9.993, 6.039], [10.582, 5.884, 0.242], [7.328, 7.495, 3.475], [10.149, 8.875, 5.692], [8.228, 5.305, 5.881], [8.696, 1.139, 0.407], [5.248, 7.743, 1.423], [4.88, 5.103, 10.563], [6.346, 2.838, 6.704], [7.413, 3.532, 9.841], [7.014, 0.711, 5.727], [5.545, 8.694, 9.124], [7.321, 6.603, 0.359], [6.593, 5.811, 8.242], [9.243, 7.038, 8.434], [7.991, 9.468, 0.37], [9.5, 7.023, 4.521], [6.341, 2.787, 1.748], [7.843, 3.036, 4.071], [2.887, 5.774, 2.096], [9.617, 8.005, 1.225], [7.08, 0.899, 8.532], [9.637, 4.156, 8.084], [1.236, 7.472, 1.456], [5.61, 5.025, 2.653], [2.782, 7.395, 10.436], [9.185, 10.187, 8.16], [0.093, 4.098, 4.589], [7.239, 8.175, 6.52], [7.993, 10.447, 3.344], [4.849, 9.439, 3.041]]}}, "run_times": ["melt and quenches on learned NEPs in LAMMPS, and an anneal on PET-MAD-S 1.6, 6 runs (116 to 118 atoms): 5,197 to 6,045 s each on 4 vCPUs (AMD EPYC).", "r²SCAN+rVV10 relaxation in VASP, 6 runs (116 to 118 atoms): 348 to 1,263 s each on 16 vCPUs (AMD EPYC, Intel Xeon).", "r²SCAN response to a field in VASP, with no result, 2 runs: 54 to 85 s each on 16 vCPUs (AMD EPYC, Intel Xeon).", "r²SCAN+rVV10 elastic constants in VASP, 6 runs (116 to 118 atoms): 622 to 1,415 s each on 16 vCPUs (AMD EPYC, Intel Xeon).", "HSE06 levels in VASP, 4 runs (116 to 118 atoms): 76 to 223 s each on 16 vCPUs (AMD EPYC, Intel Xeon).", "r²SCAN optical spectrum in VASP, 4 runs (116 to 118 atoms): 444 to 744 s each on 16 vCPUs (AMD EPYC, Intel Xeon).", "r²SCAN response to a field in VASP, 2 runs (117 to 118 atoms): 1,592 to 2,150 s each on 16 vCPUs (AMD EPYC, Intel Xeon).", "r²SCAN response to a field in VASP (again, by damped steps, as the Born charges had missed their sum rule) (117 atoms): 6,638 s on 16 vCPUs (AMD EPYC).", "r²SCAN+rVV10 force constants in VASP, 2 runs (117 to 118 atoms): 566 to 916 s each on 16 vCPUs (AMD EPYC, Intel Xeon)."]}